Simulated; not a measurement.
{"formula": "Sc2GeSe4", "space_group": "Fd-3m", "property": "Seebeck coefficient against doping and temperature", "of": {"carriers": "electrons"}, "method": {"name": "Boltzmann equation at a constant relaxation time, on HSE06's bands with spin–orbit coupling, as our own script fitted them to its levels and r²SCAN's", "program": "The DFT code and BoltzTraP2 26.3.1", "known_error": "In our tests on 16 doped crystals with gaps under 1 eV in r²SCAN, it missed 66 measured coefficients by 20 μV/K in the median, and nine in ten by under 70."}, "notes": ["BoltzTraP2 interpolated the bands from 144 k-points that symmetry leaves distinct, and misses further points near the edges by about 1 meV.", "Each mass is that of one parabolic band with as many electrons and the same conductivity or Seebeck coefficient. Those are of the electrons alone, and count the undoped crystal's own among them.", "While one sign of carrier conducts, the coefficient depends on how the relaxation time changes with energy, and not on its length. The second set of values has scattering in proportion to the density of states, which in doped crystals missed measurements by more, nearly always falling short, and sometimes had the wrong sign.", "The highest power factor is sought among the dopings of 10¹⁷ to 10²¹ per cm³ that give the coefficient the carriers' own sign, and leave the Fermi level within 0.5 eV of the gap.", "Doping only moves the Fermi level in the static crystal's bands, which is crude at 10²¹ per cm³. Phonon drag and polarons are left out, and whether the crystal can be so doped or so heated isn't calculated."], "caution": "Some of these results are doubtful; see the notes after them.", "structure": {"origin_choice": 2, "cell": {"a": 11.253}, "sites": [["Sc", "16c", 0, 0, 0], ["Ge", "8b", 0.375, 0.375, 0.375], ["Se", "32e", 0.2402, 0.2402, 0.2402]], "relaxed_in": "r²SCAN+rVV10", "starting_structure": "a calculated one from the Open Quantum Materials Database"}, "values": {"net_doping_per_cm3": [1e+18, 1e+19, 1e+20, 1e+21], "seebeck_coefficient_microvolt_per_K": {"300 K": [-637, -439, -246, -86], "600 K": [-724, -526, -329, -145], "900 K": [-566, -565, -370, -177]}, "seebeck_coefficient_with_scattering_by_density_of_states_microvolt_per_K": {"300 K": [-574, -376, -187, -47], "600 K": [-677, -479, -284, -118], "900 K": [-421, -531, -339, -155]}, "conductivity_over_relaxation_time_1e18_per_ohm_m_s": {"300 K": [0.049, 0.49, 4.7, 35], "600 K": [0.036, 0.36, 3.5, 30], "900 K": [0.037, 0.3, 3.0, 27]}, "undoped_seebeck_coefficient_microvolt_per_K": {"600 K": 182, "900 K": 171}, "undoped_seebeck_coefficient_with_scattering_by_density_of_states_microvolt_per_K": {"600 K": 476, "900 K": 370}, "undoped_conductivity_over_relaxation_time_1e18_per_ohm_m_s": {"600 K": 0.0003, "900 K": 0.024}, "undoped_carriers_of_each_sign_per_cm3": {"600 K": 3500000000000000.0, "900 K": 3.1e+17}, "fermi_level_above_the_conduction_band_bottom_eV": {"300 K": [-0.13, -0.07, -0.01, 0.09], "600 K": [-0.32, -0.2, -0.08, 0.06], "900 K": [-0.53, -0.35, -0.17, 0.03]}, "conductivity_mass_in_electron_masses": {"300 K": [0.57, 0.57, 0.59, 0.81], "600 K": [0.78, 0.78, 0.79, 0.93], "900 K": [0.94, 0.94, 0.95, 1.1]}, "seebeck_mass_in_electron_masses": {"300 K": [3.0, 3.0, 3.0, 3.0], "600 K": [3.0, 3.0, 3.0, 2.9], "900 K": [2.8, 2.8, 2.7, 2.6]}, "highest_power_factor_over_relaxation_time_1e10_W_per_m_K2_s": {"300 K": 34, "600 K": 65, "900 K": 84}, "doping_at_that_power_factor_per_cm3": {"300 K": 3e+20, "600 K": 7e+20, "900 K": 1e+21}, "seebeck_coefficient_at_that_power_factor_microvolt_per_K": {"300 K": -163, "600 K": -173, "900 K": -180}, "gap_of_these_bands_eV": 1.19}, "ground_state": {"method": "r²SCAN+rVV10", "program": "dft", "energy_above_hull_meV_per_atom": 88, "magnetic_order": "none"}, "notes_on_the_results": {"notes": ["The bands are r²SCAN's, corrected by a fit to HSE06's own levels at 33 k-points. Near the edges the fit misses a point that is left out of it by about 5 meV, on average.", "The bands have a gap of 1.19 eV, against a gap of 0.79 eV in r²SCAN with spin–orbit coupling.", "Within 0.3 eV of their bottom, the conduction bands have minima at a point near k = (0.72, 0.72, 0) (12 valleys), at Γ (one valley, shared by 2 bands, 0.01 eV higher), at L (4 valleys, 0.10 eV higher), at a point near k = (0.71, 0.01, 0.01) (3 valleys, 0.11 eV higher) and further off at other points. Here k is in the reciprocal axes of the conventional cell. Valleys with a barrier of under 15 meV between them count as one.", "The undoped crystal's own electrons and holes change the coefficient by 10 μV/K or more up to 10¹⁸ per cm³ at 900 K, and the second set's often at heavier doping and lower temperature too. Those values hang on the gap, and on giving electrons and holes the same relaxation time.", "The undoped values hang on the gap, and the coefficient above all on the assumption that electrons and holes have the same relaxation time. At 600 K they hold only for a perfect crystal, since a real one's defects can outnumber so few carriers. At 600 K the coefficient can be tens of μV/K off, since the sums count no state over 18 kT from the Fermi level. At 300 K the gap is too wide for the sums to give them.", "The remaining notes are on the crystal's structure and ground state.", "Another structure of this formula, one built by analogy in space group Pnma, lies 16 meV per atom below the crystal.", "At its size, the gap in r²SCAN+rVV10 is typically 20 to 40% too narrow, by our tests, and can be under half the real one."]}, "run_times": {"this_property": ["r²SCAN single point, 2 runs (14 atoms): 8 s (3×3×3 k-mesh) and 10 s (5×5×5 k-mesh) on 4 vCPUs (AMD EPYC).", "r²SCAN single point with band energies, 3 runs (14 atoms, 4×4×4 k-mesh): from 12 s (bands at 15 k-points) to 16 s (bands at 33 k-points) on 4 vCPUs (AMD EPYC), summing to 42 s.", "r²SCAN+SOC single point with band energies, 6 runs (14 atoms, 4×4×4 k-mesh): from 9 s (bands at 3 k-points) to 54 s (bands at 64 k-points) on 16 vCPUs, summing to 2.6 min.", "Gaussian-process model of a hybrid's correction to the bands, 3 runs: 1 s each on 4 vCPUs (Intel Xeon), summing to 3 s.", "HSE06+SOC single point with band energies, 5 runs (14 atoms, 16 k-points, bands at 6 k-points, light settings): 62 s to 2.4 min each on 32 vCPUs (AMD EPYC), summing to 8.0 min.", "BoltzTraP2, band interpolation and Boltzmann transport (14 atoms, 9 bands, 144 irreducible k-points): 3 s on 4 vCPUs (Intel Xeon).", "BoltzTraP2, band interpolation and search for valleys (14 atoms, 9 bands, 144 irreducible k-points): 2 s on 4 vCPUs (Intel Xeon).", "Together these used 5.0 vCPU-hours."]}}